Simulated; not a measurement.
{"formula": "K3SbO4", "space_group": "P2/c", "property": "band gap under pressure", "method": {"name": "r²SCAN, from cells of slightly less and more volume with the shape and atoms relaxed, at 0 K", "program": "dft", "known_error": "In our tests of r²SCAN on nine mostly stiff crystals without moments, the gap's dE/d ln V was on average 1.0 eV from the measured one and its dE/dP 7 meV per GPa, though a soft crystal's error per GPa can be many times that."}, "notes": ["The slopes leave out spin–orbit coupling, which can change them.", "The remaining notes are on the crystal's structure and ground state.", "A real form can lie above another if it is made at high pressure or temperature. DFT can also misrank two forms, as r²SCAN puts rutile above anatase, and hcp Co above bcc.", "The gap in r²SCAN is typically 20 to 30% too narrow, by our tests."], "caution": "The crystal's structure or ground state is in some doubt; see the notes after the results.", "structure": {"cell": {"a": 6.543, "b": 7.357, "c": 5.671, "beta": 108.36}, "sites": [["K", "2e", 0, 0.1058, 0.25], ["K", "2e", 0, 0.6173, 0.25], ["K", "2f", 0.5, 0.3904, 0.25], ["Sb", "2f", 0.5, 0.8863, 0.25], ["O", "4g", 0.2914, 0.2958, 0.5705], ["O", "4g", 0.3322, 0.0877, 0.0071]], "relaxed_in": "r²SCAN", "starting_structure": "a calculated one from the Materials Project"}, "values": {"gap_slope_with_pressure_meV_per_GPa": 93.9, "gap_slope_with_log_volume_eV": -5.21, "least_direct_gap_slope_with_log_volume_eV": -5.75, "hydrostatic_bulk_modulus_GPa": 55.6}, "ground_state": {"method": "r²SCAN", "program": "dft", "energy_above_hull_meV_per_atom": 37, "band_gap_eV": 2.68, "band_gap_with_spin_orbit_eV": 2.69, "magnetic_order": "none"}, "notes_on_the_results": {"notes": ["With 2% less and more volume (steps of 0.02 in ln V), and the shape and atoms relaxed, the pressure changes by +1.17 and −1.05 GPa, which is a bulk modulus of 55.6 GPa. Each 1% of volume changes a by 0.33%, b by 0.43% and c by 0.24%, and the angles too.", "The r²SCAN gap changes by +106 meV when squeezed and by −103 meV when stretched, so dE/d ln V is −5.21 eV and dE/dP is 93.9 meV per GPa.", "The least direct gap changes by +117 meV when squeezed and by −113 meV when stretched, so its dE/d ln V is −5.75 eV and its dE/dP is 103.5 meV per GPa.", "The remaining notes are on the crystal's structure and ground state.", "The crystal lies 37 meV per atom above another structure of this formula, one built by analogy with a form of K₃BiO₄, in space group P-1."]}, "run_times": {"this_property": ["r²SCAN relaxation in a fixed cell, 7 runs (16 atoms, 144 k-points): from 12 s (1 step) to 24 s (5 steps) on 16 vCPUs (AMD EPYC), summing to 2.2 min.", "r²SCAN single point with band energies, 3 runs (16 atoms, 40 k-points, bands at 64 k-points): 9 to 13 s each on 16 vCPUs (AMD EPYC), summing to 32 s.", "Together these used 43 vCPU-minutes."]}}